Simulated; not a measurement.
{"material": "amorphous SiO₂/largely crystalline HfO₂ with an oxide layer of 50% Al and 50% Mg, at 3.6×10¹⁴ cations/cm²", "family": "thinner and thicker dipole layers between amorphous silica and largely crystalline hafnia", "design": {"dopant": "Mg", "codopant": "Al", "share": 50, "cations": 4}, "added_cations_1e14_per_cm2": {"Al": 1.81, "Mg": 1.81}, "method": "Learned potentials made this structure. NEP89 quenched the two films, and PET-MAD relaxed them, and then, with every mass set to 25 u, melted the middle of the stack at 5000 K, held it at 3200 K for 4.5 ps, cooled it to 1400 K in 9 ps and then to 100 K, and relaxed it. r²SCAN at 500 eV (PAW, Γ point, dipole correction) then relaxed it for up to 12 steps, towards 0.12 eV/Å. Atoms tagged 0 stayed where the potentials put them, and those tagged 2 moved as one body. The undoped stacks' and crystalline oxides' values were calculated beforehand in the DFT code, with the same PAW files. A threshold shift is the vacuum step of a blank, which is the same stack with a layer of HfO₂, less this stack's. The blank's layer has as many cations as this one. What HSE06 adds to the blank is taken from a blank with eight. No cell was tested for whether bonds still join the silica to the hafnia.", "check_against_measurements": "At this dose the method failed its check. With La, Al and Y, mean shifts from the blank were 0.165 V off, where predicting no shift gives 0.166, though the three came out in the measured order. From the stack with no layer, which wasn't the check's zero, they were 0.05 V off. The measured values were interpolated or scaled from other doses, and the other elements and quantities are unchecked at this one. Measured with Al alone, in other stacks: +40 mV for each 10¹⁴/cm² (Suarez-Segovia et al., IEEE Electron Device Letters), and +0.12 V for 0.56 nm of its oxide (Zheng et al., IEEE Transactions on Electron Devices, 2022). Measured with Mg alone, in other stacks: −0.2 V (Ritzenthaler et al., ICICDT 2015) and −0.5 V (Sato et al., VLSI Symposium 2008), both at unknown doses.", "limits": "There is no silicon channel, gate metal or fixed charge, and the layer was put at the interface by hand. The potentials have no explicit long-range electrostatics. PET-MAD's energies favour large dipoles more than r²SCAN's do, so it probably exaggerates differences between layers. The slab's free faces can set its gap. The melt's height is fixed by an assumed volume for each oxide, which the added thickness mostly repeats.", "note": "This is one small glass. Its step scatters from glass to glass by 0.6 to 1.2 V, depending on the layer, so only the mean of many is a prediction. A state's shares are as the DFT code divides it among the atoms, and another division would give other shares.", "zero_of_the_shifts": "The blank only adds HfO₂ to HfO₂, which should shift nothing, yet its vacuum step lies 0.21 ± 0.05 V from that of the stack with no layer, for an unknown cause. So the zero of these shifts is unsure by about that much, and those from the blank were mostly more negative than the measured ones. This layer's mean shift is negative from the blank and positive from the stack with no layer, so the calculation doesn't show which way it moves a threshold.", "threshold_shift_of_all_cells_V": {"mean": -0.054, "standard_error": 0.075, "cells": 126, "mean_from_the_stack_with_no_layer": 0.156}, "r2SCAN": {"vacuum_step_hafnia_less_silica_eV": -2.109, "slab_gap_eV": 3.978, "highest_filled_state_shares": {"O": 0.96, "Si": 0.03, "Hf": 0.01, "Mg": 0.0, "Al": 0.0}, "lowest_empty_state_shares": {"O": 0.44, "Si": 0.0, "Hf": 0.56, "Mg": 0.0, "Al": 0.0}, "threshold_shift_V": 1.417, "largest_force_left_eV_per_angstrom": 0.063, "dopants": {"Al": {"effective_coordination_number": 3.93, "oxygen_bond_angstrom": 1.78, "share_of_its_oxygens_on_Si": 0.29, "share_of_its_oxygens_on_Hf": 0.71}, "Mg": {"effective_coordination_number": 4.16, "oxygen_bond_angstrom": 2.021, "share_of_its_oxygens_on_Si": 0.56, "share_of_its_oxygens_on_Hf": 0.89}}, "Si_O_Si_bridges": 45, "oxygens_on_one_Si": 7, "O_O_bonds": 0}, "structure_from_the_learned_potentials": {"cell_angstrom": [10.5, 10.5, 27.0], "elements": "O Si O O Si O O O O O O O Si Si O O Si Si O O Si O O O O O O Si Si O Si Si O Si Si Si O Si O O O Si Si O O O O O Si Si O O Si Si O O O O O O Si O O O O Si O O O O Si O O O O Hf O O Hf O O O O O O O Hf O O O O O O Hf O O O O Hf O O O Hf Hf O O Hf Hf O O O O O O O O Hf O Hf O Hf Hf O Hf O Hf O Hf O Hf Hf O Hf O O Hf O Hf Hf O O Hf O Hf Mg O O Al Mg O Al O O", "tags": "111010100010011100000100100111111011000101011111000100100001010010110010122222112211112221212122112212111122211111121222122221212111212122211211111111111", "positions_angstrom": [[2.468, 5.402, 10.031], [9.913, 8.03, 11.21], [10.374, 1.759, 10.05], [10.174, 3.996, 5.047], [5.045, 2.549, 11.19], [6.128, 1.006, 5.525], [5.669, 1.534, 10.058], [4.032, 7.667, 8.148], [0.287, 7.834, 7.363], [8.171, 8.088, 7.712], [3.895, 9.21, 12.929], [9.475, 1.37, 5.438], [5.433, 10.312, 6.419], [3.204, 4.135, 9.371], [9.786, 8.587, 9.712], [8.76, 1.184, 11.976], [9.619, 8.668, 8.112], [2.504, 10.096, 6.68], [2.319, 4.42, 5.425], [2.261, 8.677, 5.878], [0.765, 8.012, 5.818], [6.861, 7.059, 9.727], [1.303, 0.606, 6.308], [10.314, 9.224, 5.207], [8.635, 7.136, 11.673], [5.412, 8.695, 6.101], [7.575, 3.194, 5.349], [2.317, 6.579, 11.158], [4.568, 8.406, 11.7], [4.522, 3.786, 10.252], [7.067, 6.932, 11.309], [8.816, 1.77, 10.45], [10.372, 4.305, 9.595], [4.936, 7.294, 6.844], [7.504, 3.971, 11.903], [0.727, 3.12, 10.311], [6.409, 2.52, 7.651], [6.594, 1.3, 8.712], [6.242, 6.45, 7.291], [2.153, 2.903, 9.597], [8.523, 5.543, 8.271], [9.141, 10.457, 13.017], [10.264, 0.127, 6.092], [8.046, 0.957, 9.309], [0.644, 3.472, 11.874], [3.866, 6.957, 11.639], [8.735, 4.126, 12.954], [6.146, 8.066, 11.989], [9.132, 2.937, 5.755], [0.816, 5.0, 5.679], [6.099, 10.469, 7.902], [2.169, 7.92, 10.09], [6.217, 2.586, 6.026], [9.75, 4.507, 8.144], [0.541, 6.851, 11.38], [9.269, 3.171, 7.359], [0.504, 5.069, 7.277], [4.152, 6.164, 5.967], [0.719, 6.55, 5.115], [4.376, 9.203, 10.283], [3.755, 4.588, 6.198], [2.086, 5.697, 12.701], [2.544, 9.824, 8.273], [3.454, 4.271, 7.762], [9.94, 9.298, 12.214], [7.463, 6.754, 8.284], [3.942, 2.042, 12.258], [8.138, 3.254, 10.56], [3.888, 0.28, 6.278], [4.923, 3.544, 5.699], [3.269, 8.668, 9.191], [9.679, 10.195, 7.554], [9.908, 2.25, 16.336], [2.84, 2.382, 19.933], [0.114, 2.373, 20.128], [4.244, 7.623, 20.423], [2.872, 0.625, 21.884], [8.124, 0.625, 21.885], [2.62, 5.789, 17.748], [4.051, 9.433, 16.8], [0.108, 5.87, 20.132], [8.118, 4.124, 21.899], [7.839, 10.082, 13.835], [9.429, 5.984, 16.346], [6.458, 5.74, 16.666], [6.938, 7.972, 17.679], [9.491, 4.12, 20.424], [2.868, 4.122, 21.894], [0.433, 0.618, 21.943], [4.014, 6.062, 16.03], [2.831, 5.868, 19.936], [6.789, 5.408, 11.72], [8.081, 5.868, 19.938], [0.069, 4.27, 16.442], [8.09, 2.384, 19.938], [0.114, 9.368, 20.124], [6.587, 2.901, 16.862], [3.999, 7.478, 18.33], [1.581, 2.373, 21.516], [8.12, 7.621, 21.889], [1.411, 7.528, 17.72], [5.679, 7.628, 21.953], [5.255, 7.612, 16.684], [0.724, 0.449, 15.758], [2.55, 1.04, 14.731], [8.96, 4.122, 18.077], [4.244, 4.124, 20.423], [6.832, 2.376, 21.52], [5.36, 9.373, 20.132], [6.246, 3.006, 12.241], [9.231, 0.604, 18.389], [0.47, 4.015, 14.435], [1.535, 5.808, 15.885], [4.15, 4.342, 18.154], [7.368, 0.249, 16.591], [0.429, 7.621, 21.948], [0.071, 5.38, 12.918], [5.684, 0.624, 21.946], [9.496, 7.619, 20.42], [5.677, 4.124, 21.952], [8.424, 9.403, 17.728], [4.25, 0.626, 20.42], [2.868, 7.621, 21.891], [6.828, 5.873, 21.524], [5.365, 2.377, 20.13], [8.275, 2.2, 17.596], [5.357, 5.876, 20.137], [2.444, 9.177, 17.909], [2.838, 9.372, 19.935], [8.088, 6.087, 17.824], [0.317, 7.52, 15.826], [5.137, 0.816, 14.629], [1.58, 9.368, 21.516], [1.779, 9.082, 15.426], [8.09, 9.371, 19.936], [5.162, 4.191, 16.489], [0.426, 4.12, 21.95], [9.501, 0.62, 20.418], [6.83, 9.373, 21.518], [1.548, 0.368, 17.547], [1.324, 4.296, 17.913], [1.576, 5.868, 21.52], [9.324, 7.626, 18.339], [3.694, 9.792, 14.769], [2.829, 5.194, 14.459], [5.66, 8.775, 15.092], [4.036, 3.595, 14.861], [3.95, 2.04, 14.01], [10.084, 2.605, 13.284], [10.321, 6.972, 14.039], [6.602, 10.33, 15.019], [10.224, 0.756, 13.951], [9.856, 9.355, 16.244]]}, "structure_after_r2SCAN": {"cell_angstrom": [10.5, 10.5, 27.0], "elements": "O Si O O Si O O O O O O O Si Si O O Si Si O O Si O O O O O O Si Si O Si Si O Si Si Si O Si O O O Si Si O O O O O Si Si O O Si Si O O O O O O Si O O O O Si O O O O Si O O O O Hf O O Hf O O O O O O O Hf O O O O O O Hf O O O O Hf O O O Hf Hf O O Hf Hf O O O O O O O O Hf O Hf O Hf Hf O Hf O Hf O Hf O Hf Hf O Hf O O Hf O Hf Hf O O Hf O Hf Mg O O Al Mg O Al O O", "tags": "111010100010011100000100100111111011000101011111000100100001010010110010122222112211112221212122112212111122211111121222122221212111212122211211111111111", "positions_angstrom": [[2.496, 5.407, 9.963], [9.99, 7.991, 11.176], [10.411, 1.755, 9.945], [10.174, 3.996, 5.047], [5.079, 2.553, 11.162], [6.128, 1.006, 5.525], [5.674, 1.528, 10.045], [4.032, 7.667, 8.148], [0.287, 7.834, 7.363], [8.171, 8.088, 7.712], [3.945, 9.15, 12.874], [9.475, 1.37, 5.438], [5.433, 10.312, 6.419], [3.243, 4.128, 9.357], [9.798, 8.572, 9.704], [8.892, 1.166, 11.925], [9.619, 8.668, 8.112], [2.504, 10.096, 6.68], [2.319, 4.42, 5.425], [2.261, 8.677, 5.878], [0.765, 8.012, 5.818], [6.885, 7.038, 9.739], [1.303, 0.606, 6.308], [10.314, 9.224, 5.207], [8.698, 7.131, 11.678], [5.412, 8.695, 6.101], [7.575, 3.194, 5.349], [2.383, 6.563, 11.101], [4.635, 8.371, 11.64], [4.564, 3.811, 10.251], [7.131, 6.918, 11.312], [8.87, 1.759, 10.398], [10.398, 4.302, 9.584], [4.936, 7.294, 6.844], [7.561, 3.946, 11.888], [0.77, 3.099, 10.248], [6.409, 2.52, 7.651], [6.594, 1.3, 8.712], [6.242, 6.45, 7.291], [2.211, 2.884, 9.576], [8.523, 5.543, 8.271], [9.316, 10.432, 12.941], [10.264, 0.127, 6.092], [8.048, 0.947, 9.3], [0.702, 3.439, 11.812], [3.957, 6.912, 11.55], [8.795, 4.078, 12.938], [6.205, 8.051, 11.984], [9.132, 2.937, 5.755], [0.816, 5.0, 5.679], [6.099, 10.469, 7.902], [2.213, 7.949, 10.115], [6.217, 2.586, 6.026], [9.75, 4.507, 8.144], [0.588, 6.787, 11.305], [9.269, 3.171, 7.359], [0.504, 5.069, 7.277], [4.152, 6.164, 5.967], [0.719, 6.55, 5.115], [4.433, 9.204, 10.25], [3.755, 4.588, 6.198], [2.176, 5.675, 12.614], [2.544, 9.824, 8.273], [3.454, 4.271, 7.762], [10.111, 9.261, 12.165], [7.463, 6.754, 8.284], [3.983, 2.008, 12.206], [8.181, 3.237, 10.539], [3.888, 0.28, 6.278], [4.923, 3.544, 5.699], [3.295, 8.687, 9.181], [9.679, 10.195, 7.554], [10.17, 2.165, 16.205], [3.156, 2.291, 19.732], [0.43, 2.282, 19.927], [4.56, 7.532, 20.222], [3.188, 0.534, 21.683], [8.44, 0.534, 21.684], [2.916, 5.704, 17.562], [4.346, 9.418, 16.721], [0.424, 5.779, 19.932], [8.434, 4.033, 21.698], [8.012, 10.05, 13.746], [9.68, 5.87, 16.199], [6.725, 5.685, 16.471], [7.202, 7.877, 17.518], [9.807, 4.029, 20.223], [3.184, 4.031, 21.693], [0.749, 0.528, 21.742], [4.277, 6.012, 15.843], [3.147, 5.777, 19.735], [6.861, 5.396, 11.744], [8.397, 5.777, 19.737], [0.342, 4.182, 16.331], [8.406, 2.293, 19.737], [0.43, 9.277, 19.924], [6.882, 2.862, 16.655], [4.3, 7.382, 18.139], [1.897, 2.282, 21.315], [8.436, 7.53, 21.688], [1.689, 7.402, 17.637], [5.995, 7.537, 21.752], [5.528, 7.539, 16.504], [0.915, 0.401, 15.684], [2.721, 0.989, 14.694], [9.253, 4.034, 17.924], [4.56, 4.033, 20.222], [7.148, 2.285, 21.32], [5.676, 9.282, 19.931], [6.288, 2.994, 12.218], [9.501, 0.516, 18.197], [0.609, 3.977, 14.329], [1.79, 5.74, 15.741], [4.484, 4.264, 17.968], [7.563, 0.193, 16.474], [0.745, 7.53, 21.747], [0.155, 5.341, 12.845], [6.0, 0.533, 21.745], [9.812, 7.528, 20.22], [5.993, 4.033, 21.751], [8.657, 9.331, 17.547], [4.566, 0.535, 20.219], [3.184, 7.53, 21.69], [7.144, 5.782, 21.323], [5.681, 2.286, 19.93], [8.529, 2.127, 17.451], [5.673, 5.785, 19.936], [2.684, 9.094, 17.72], [3.154, 9.281, 19.734], [8.341, 6.01, 17.643], [0.54, 7.433, 15.753], [5.311, 0.8, 14.526], [1.896, 9.278, 21.315], [2.047, 8.992, 15.434], [8.406, 9.28, 19.735], [5.444, 4.13, 16.287], [0.742, 4.029, 21.749], [9.817, 0.53, 20.217], [7.146, 9.282, 21.317], [1.745, 0.276, 17.464], [1.651, 4.189, 17.752], [1.892, 5.777, 21.319], [9.602, 7.549, 18.12], [3.89, 9.752, 14.706], [3.066, 5.176, 14.287], [5.854, 8.755, 14.942], [4.212, 3.551, 14.746], [4.08, 1.989, 13.94], [10.185, 2.569, 13.236], [10.515, 6.954, 13.968], [6.77, 10.315, 14.905], [10.409, 0.716, 13.869], [10.073, 9.285, 16.071]]}, "run_times": ["melt and quench of 2 cells with the learned potential PET-MAD, 64 runs (153 atoms): 1,910 to 5,342 s each on 4 vCPUs (AMD EPYC, Intel Xeon).", "r²SCAN relaxation, 128 runs (153 atoms): 105 to 599 s each on 16 vCPUs (AMD EPYC, Intel Xeon).", "HSE06 single point, 3 runs (153 atoms): 315 to 392 s each on 16 vCPUs (AMD EPYC)."]}